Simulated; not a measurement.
{"formula": "HfNb2B6", "space_group": "P6/mmm", "property": "Bader charges", "method": {"name": "r²SCAN, with Bader's analysis of the density", "program": "our DFT code", "known_error": "In our tests on over 100 crystals, our DFT code's and VASP's mean charges of an element differed by 0.01 e in the median, and by about 0.3 e at most, in perchlorates, where our DFT code's match a calculation with all the electrons."}, "notes": ["A Bader charge is not an oxidation state: in a salt it's usually smaller, and in an alloy it also counts how the atoms share the space.", "Our own script averages the atoms' charges, and gives any maximum of the density on a bond between two like atoms of a non-metal or metalloid to those atoms.", "Electrons between the atoms, as in an electride, count as an atom's unless the density has a maximum there.", "The values leave out spin–orbit coupling."], "values": {"mean_charges_e": {"Hf": 1.71, "Nb": 1.39, "B": -0.75}, "mean_basin_volumes_Å3": {"Hf": 11.0, "Nb": 11.7, "B": 8.4}}, "structure": {"cell": {"a": 5.393, "c": 3.371}, "sites": [["Hf", "1a", 0, 0, 0], ["Nb", "2c", "1/3", "2/3", 0], ["B", "6k", 0.3345, 0, 0.5]], "relaxed_in": "r²SCAN", "starting_structure": "a calculated one from the Alexandria database"}, "ground_state": {"method": "r²SCAN", "program": "our DFT code", "energy_above_hull_meV_per_atom": 5, "magnetic_order": "none"}, "run_times": {"this_property": ["Our DFT code, r²SCAN single point with Bader charges (9 atoms, 1,215 k-points): 22 s on 4 vCPUs (AMD EPYC)."]}}